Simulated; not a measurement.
{"film": "amorphous In–Ga oxide (In:Ga = 1:2)", "defect": "an oxygen vacancy", "method": "Plane-wave PAW DFT in VASP 6.6.1, with the potentials In_d, Ga_d_GW, Zn, O and H, at 450 eV, in a periodic amorphous cell of about 72 metal atoms, made self-consistent at the one k-point (¼, ¼, ¼). Each run begins with a rough one in PBEsol, which in a charged cell gives a BRMIX warning, as it starts from neutral atoms. Every run is a single point at a structure that r²SCAN relaxed in our DFT code, in a cell that a learned potential had quenched. A defect's structure is a minimum from a search about one site. It needn't be the lowest there, nor its charge the stable one. The cell has one defect for about 100 O, and a uniform background cancels any charge. Its O are matched to the perfect film's by the least movement, which also names any vacant site, and a distance from the defect is from the nearest of that site and its H. The O K edge is the absorption of X-rays by one O's 1s electron, in the dipole approximation, as the mean of three polarisations. The cell is made self-consistent, without spin, with a whole 1s electron or half of one taken from that O and from the cell, in the meta-GGA r²SCAN or LAK. With that density held, the empty levels are found at four special k-points. A line's energy is its level, plus the cost in total energy of the whole hole in the same functional, plus one constant for each method, which puts crystalline ZnO's highest peak at 537.6 eV, the median of seven published spectra, which span 1.1 eV. Lines are Gaussians, 1 eV wide at half height, and there are no vibrations or excitations of a second electron. Everything is for 528 to 548 eV. The edge is where the cross-section first reaches 0.25 Mb, the mean energy is weighted by it, and a peak is a maximum that stands out by 3% of the highest. An initial-state shift is the depth of r²SCAN's 1s level with no hole, less the mean in the perfect cell. For that, the levels of the half of the atoms that lie furthest from the defect are aligned with the perfect cell's. The O is the hydroxyl's, or at a vacancy the one within 4 Å whose level the vacancy changes most, up or down. It's compared with the O at the same site of the perfect film. A film's spectrum would be the mean over all its O. The initial-state shifts aren't corrected for the charged defect's periodic images or background. In, Ga and Zn count as bonded to O within 2.65, 2.35 and 2.5 Å, and to H within 2.45, 2.2 and 2.25, and H to O within 1.3.", "film's_making": "The film is modelled by 8 cubic, periodic and stoichiometric cells of 180 atoms, with no surface and no hydrogen of their own. A learned potential cooled each from a melt, at 10 K/ps from 1,900 to 700 K, at no pressure. r²SCAN relaxed the cells to zero pressure, though a cube keeps a shear stress of about 1 GPa, and aged them: it put a vacancy (neutral, and +2) or a proton at each O, or a hydride beside each metal atom, relaxed, undid that and relaxed again, and kept any form that was over 0.04 eV lower with no O–O or metal–metal bond. A wider search can still find lower ones. A sputtered or ALD film isn't made so, and its structure may differ.", "known_errors": "At three sites in r²SCAN with a whole hole, a 3×3×3 mesh in place of the four k-points changed the cross-section by 1% on average, and moved the edge and peaks by at most 0.1 eV, though a faint peak can come or go. No larger cell was tried, and no second code has repeated a spectrum.", "lab_check": "Six measured peaks of crystalline β-Ga₂O₃, In₂O₃ and Mg(OH)₂ were compared with our nearest ones. On the scale that we had fixed beforehand, from the highest peaks of ZnO and MgO, r²SCAN's with a whole hole were 1.0 eV off on average, or 30% of the peaks' spacing, which misses our bar of 15%. That matched different peaks of MgO, so after seeing the spectra we set the scale here on ZnO alone. On it the miss is 0.5 eV (15%) with a whole hole in either functional, which is no fresh test. Half a hole does as well on the oxides, but gives no separate first peak in the hydroxide. The heights weren't checked, and we found no measured spectrum of a film like these or of a defect.", "series": "O K edges: oxygen vacancies in amorphous In–Ga oxide (In:Ga = 1:2)", "cell": {"name": "cell 4, site 100", "atoms_with_no_defect": "In24 Ga48 O108", "side_Å": 13.1, "film's_density_g/cm³": 5.82}, "charge": "+2", "metals_about_the_vacant_site_in_the_perfect_film": "In2Ga", "atoms_within_4_Å_of_the_defect_or_described_below,_by_their_numbers_in_this_cell,_xyz_in_Å": "the vacant site: 0.00 0.00 0.00; In 13: 0.77 -1.21 0.65; O 145: -0.05 0.83 1.48; O 102: 1.79 0.32 -0.51; Ga 38: 1.17 0.61 -2.19; In 4: -1.93 1.41 1.05; O 140: -0.48 -1.97 2.23; O 137: -2.98 -0.35 0.75; O 158: 0.40 -2.99 -0.78; Ga 67: 1.29 2.00 2.04; O 153: 1.83 2.92 0.51; O 149: -2.19 -1.60 -2.24; O 84: 1.31 -0.97 -3.11; O 98: 2.43 -2.24 1.22; O 90: -0.04 1.11 -3.43; Ga 39: 3.06 1.88 -0.33; Ga 28: -3.35 -1.44 -0.77; O 177: -2.30 -3.00 -0.17; Ga 65: -1.30 -3.18 -1.79; O 83: -2.78 1.09 -2.54; O 173: 2.33 2.28 -2.23; O 129: 2.32 0.84 3.09; O 164: -2.72 2.87 -0.20; O 111: -0.50 3.51 -1.84", "about_this_form": ["A wider search in r²SCAN has since found a lower form at this site and charge.", "The film doesn't go back once this defect is undone, so its changes include a lasting rearrangement."], "O": "atom 145", "is": "the most changed O within 4 Å", "neighbours_(and_how_many_O_each_metal_has)": "Ga at 1.86 Å (4 O), In at 2.02 Å (4 O), In at 2.34 Å (5 O)", "from_the_defect_Å": 1.7, "in_the_perfect_film": "Ga at 1.77 Å (4 O), In at 2.01 Å (5 O)", "moved_from_there_Å": 1.57, "initial-state_shift_in_r²SCAN_eV": 0.36, "of_which_the_change_from_the_perfect_film_eV": 1.32, "absorption_in_the_perfect_film": {"cross-section_in_Mb_at_every_0.5_eV_from_528_eV": {"r²SCAN, whole hole": "0.00 0.00 0.00 0.01 0.08 0.21 0.37 0.53 0.63 0.64 0.64 0.65 0.69 0.74 0.75 0.67 0.58 0.59 0.69 0.81 0.79 0.62 0.51 0.45 0.45 0.48 0.47 0.42 0.39 0.36 0.34 0.32 0.31 0.30 0.32 0.34 0.33 0.34 0.36 0.37 0.35", "r²SCAN, half a hole": "0.00 0.00 0.01 0.03 0.10 0.22 0.39 0.51 0.55 0.58 0.61 0.65 0.74 0.81 0.87 0.78 0.69 0.71 0.84 0.99 0.98 0.85 0.68 0.60 0.61 0.61 0.56 0.53 0.50 0.45 0.42 0.38 0.35 0.37 0.40 0.38 0.38 0.40 0.41 0.39 0.39", "LAK, whole hole": "0.00 0.00 0.00 0.02 0.11 0.24 0.36 0.52 0.62 0.64 0.65 0.65 0.69 0.74 0.75 0.66 0.58 0.59 0.69 0.83 0.77 0.58 0.49 0.43 0.43 0.46 0.45 0.39 0.35 0.34 0.32 0.31 0.29 0.29 0.32 0.34 0.34 0.34 0.35 0.35 0.34"}, "peaks_in_eV_(and_Mb)": {"r²SCAN, whole hole": "534.8 (0.75), 537.7 (0.83), 540.7 (0.48)", "r²SCAN, half a hole": "534.9 (0.87), 537.7 (1.01)", "LAK, whole hole": "534.8 (0.75), 537.6 (0.84), 540.7 (0.47)"}, "edge_eV": {"r²SCAN, whole hole": 530.62, "r²SCAN, half a hole": 530.58, "LAK, whole hole": 530.55}, "mean_energy_eV": {"r²SCAN, whole hole": 538.1, "r²SCAN, half a hole": 538.35, "LAK, whole hole": 538.01}}, "absorption_with_the_defect": {"cross-section_in_Mb_at_every_0.5_eV_from_528_eV": {"r²SCAN, whole hole": "0.00 0.00 0.00 0.00 0.02 0.10 0.23 0.49 0.91 1.01 0.91 0.82 0.71 0.67 0.69 0.64 0.53 0.41 0.36 0.35 0.37 0.42 0.47 0.51 0.55 0.57 0.62 0.65 0.63 0.60 0.57 0.53 0.44 0.36 0.35 0.35 0.33 0.32 0.34 0.39 0.43", "r²SCAN, half a hole": "0.00 0.00 0.00 0.00 0.02 0.08 0.21 0.46 0.92 1.10 0.93 0.86 0.81 0.84 0.92 0.87 0.69 0.54 0.47 0.44 0.47 0.50 0.52 0.57 0.60 0.64 0.69 0.72 0.75 0.74 0.70 0.63 0.50 0.45 0.45 0.41 0.37 0.37 0.40 0.43 0.48", "LAK, whole hole": "0.00 0.00 0.00 0.00 0.04 0.16 0.28 0.60 0.97 0.96 0.86 0.76 0.68 0.65 0.64 0.58 0.50 0.40 0.35 0.34 0.35 0.41 0.46 0.51 0.54 0.57 0.63 0.65 0.62 0.57 0.53 0.48 0.42 0.36 0.34 0.33 0.32 0.32 0.35 0.38 0.41"}, "peaks_in_eV_(and_Mb)": {"r²SCAN, whole hole": "532.3 (1.02), 541.6 (0.65)", "r²SCAN, half a hole": "532.4 (1.11), 535.1 (0.92), 542.1 (0.76)", "LAK, whole hole": "532.2 (1.00), 541.4 (0.65)"}, "edge_eV": {"r²SCAN, whole hole": 531.05, "r²SCAN, half a hole": 531.13, "LAK, whole hole": 530.9}, "mean_energy_eV": {"r²SCAN, whole hole": 538.41, "r²SCAN, half a hole": 538.54, "LAK, whole hole": 538.31}}, "change_from_the_perfect_film_eV": {"edge": {"r²SCAN, whole hole": 0.44, "r²SCAN, half a hole": 0.55, "LAK, whole hole": 0.35}, "mean energy": {"r²SCAN, whole hole": 0.31, "r²SCAN, half a hole": 0.18, "LAK, whole hole": 0.3}}, "run_times": ["r²SCAN ground state, with core levels and field gradients, in VASP, 2 runs (179 to 180 atoms): 626 to 738 s each on 16 vCPUs (AMD EPYC).", "r²SCAN single point with a core hole, and its absorption at that density, in VASP, 2 runs (179 to 180 atoms): 1,842 to 2,411 s each on 16 vCPUs (AMD EPYC, Intel Xeon).", "r²SCAN single point with half a core hole, and its absorption at that density, in VASP, 2 runs (179 to 180 atoms): 1,926 to 2,518 s each on 16 vCPUs (AMD EPYC, Intel Xeon).", "LAK single point with a core hole, and its absorption at that density, in VASP, 2 runs (179 to 180 atoms): 2,149 to 2,232 s each on 16 vCPUs (AMD EPYC, Intel Xeon).", "LAK ground state, with core levels and field gradients, in VASP, 2 runs (179 to 180 atoms): 792 to 987 s each on 16 vCPUs (Intel Xeon)."]}